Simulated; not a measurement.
{"series": "Loss of OH from Ga(OH)ₙCl₃₋ₙ as a radical, in the gas", "what_changes": "the number of OH ligands, n", "about": "These values are gathered from the members' own records, and the series may have further members that aren't given here. A pair of members is compared in the methods that have both. The methods disagree on it if two put it in opposite orders, each by more than any stated margin, and it's otherwise too close to tell if one is within that margin. Signs are counted likewise. A percentage is null where the mean size is within the margin. Agreement between methods doesn't show that they're right.", "quantities": [{"quantity": "the reaction's enthalpy at 298 K, in kJ/mol", "methods_and_checks": ["Single points, in Gaussian bases, on PBE0-D3(BJ) structures, with shared vibrational and spin–orbit terms. CCSD(T) is in a triple-zeta basis, with MP2's correction to quadruple zeta. A member may never have been made. The check that follows covers only the members that are marked as within it. On 36 measured main-group bond enthalpies (nearly all to H, halogens or alkyls, and none of them to Ga or In), ωB97M-V is off by a mean of 10 kJ/mol (3.1%), and passes the marks that were set beforehand."], "members": [{"member": "GaCl2(OH)", "ωB97M-V": 410.5, "PBE0-D3(BJ)": 398.7, "r²SCAN-D4": 400.2, "ωB97M(2)": 421.3, "CCSD(T)": 423.1}, {"member": "GaCl(OH)2", "ωB97M-V": 415.1, "PBE0-D3(BJ)": 404.6, "r²SCAN-D4": 403.9, "ωB97M(2)": 424.6, "CCSD(T)": 427.9}, {"member": "Ga(OH)3", "ωB97M-V": 419.9, "PBE0-D3(BJ)": 408.4, "r²SCAN-D4": 405.2, "ωB97M(2)": 428.3, "CCSD(T)": 433.2}], "agreement": {"margin": 4.0, "all methods": {"on_each_member's_sign": {"agree": 3, "disagree": 0}, "on_each_pair's_order": {"agree": 1, "disagree": 0, "too_close_to_tell": 2}}, "PBE0-D3(BJ) against ωB97M-V": {"on_each_member's_sign": {"agree": 3, "disagree": 0}, "on_each_pair's_order": {"agree": 2, "disagree": 0, "too_close_to_tell": 1}, "mean_difference": -11.3, "mean_absolute_difference_as_percent_of_the_mean_size": 2.7, "mean_absolute_difference_in_changes_between_members_as_percent_of_their_mean_size": 13.8}, "r²SCAN-D4 against ωB97M-V": {"on_each_member's_sign": {"agree": 3, "disagree": 0}, "on_each_pair's_order": {"agree": 1, "disagree": 0, "too_close_to_tell": 2}, "mean_difference": -12.1, "mean_absolute_difference_as_percent_of_the_mean_size": 2.9, "mean_absolute_difference_in_changes_between_members_as_percent_of_their_mean_size": 46.8}, "ωB97M(2) against ωB97M-V": {"on_each_member's_sign": {"agree": 3, "disagree": 0}, "on_each_pair's_order": {"agree": 1, "disagree": 0, "too_close_to_tell": 2}, "mean_difference": 9.57, "mean_absolute_difference_as_percent_of_the_mean_size": 2.3, "mean_absolute_difference_in_changes_between_members_as_percent_of_their_mean_size": 25.5}, "CCSD(T) against ωB97M-V": {"on_each_member's_sign": {"agree": 3, "disagree": 0}, "on_each_pair's_order": {"agree": 3, "disagree": 0}, "mean_difference": 12.9, "mean_absolute_difference_as_percent_of_the_mean_size": 3.1, "mean_absolute_difference_in_changes_between_members_as_percent_of_their_mean_size": 7.4}}}, {"quantity": "the length of the bond that breaks, in Å", "methods_and_checks": ["Relaxed in PBE0-D3(BJ), in the DFT code. On 33 measured gas-phase bond lengths, PBE0-D3(BJ) is off by a mean of 0.009 Å (0.5%), and passes the marks that were set beforehand."], "members": [{"member": "GaCl2(OH)", "PBE0-D3(BJ)": 1.756}, {"member": "GaCl(OH)2", "PBE0-D3(BJ)": 1.755}, {"member": "Ga(OH)3", "PBE0-D3(BJ)": 1.766}]}]}